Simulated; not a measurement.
{"subject": "Segregation of B in place of Si to the coincidence interface of tetragonal MoSi2(110) with N-terminated TiN(111)", "series": ["Guests in place of Si at the coincidence interface of tetragonal MoSi2(110) with N-terminated TiN(111), in which the guest changes", "B in place of Si at the interfaces of MoSi2 (C11b), in which the other material or the faces that meet changes"], "method": "Plane-wave PAW r²SCAN, at a cutoff of 510 eV, with no spin–orbit coupling, zero-point energy or entropy. The periodic cell has 141 sites and one guest for every 0.71 nm² of the interface, 9.0 Å from its images. Its size is fixed, and its second interface, whose atoms are held, is 14.2 Å away across the MoSi2. The learned potential PET-MAD proposed forms at the interface from 59 starts. r²SCAN relaxed 6 of those forms, mostly the likeliest to be lowest. The perfect crystal, in a cell of 81 sites, was searched likewise. Throughout, the perfect crystal included, the guest replaces one Si atom. It may prefer another sort of site, which isn't compared here. A guest beside a vacancy wasn't tried, and a large one may lie lower there. Nor was it tried on the sites of the TiN or inside that, where it may lie lower. Relaxations ran to 0.015 eV/Å, looser than the program's default, on 6 k-points with a Gaussian smearing of 0.25 eV. Each energy is a single point on 35 k-points, at a smearing of 0.15 eV, with a search for lower electronic states, extrapolated to no smearing. In those the program solves a few k-points and interpolates to the rest, which isn't its default, and the search's trials take a coarser mesh. The other cells' meshes are about as dense. The other methods are such single points on r²SCAN's lowest structures, scaled to their own volume of MoSi2: PBEsol (480 eV, lengths × 0.9978) and RPBE (480 eV, lengths × 1.0101). Neighbours are an element's atoms up to 1.25 times as far as its nearest. A segregation energy is a form's energy less that of the guest's lowest form in the perfect crystal, so a negative one means that the interface binds it. The perfect crystal's lowest form was also relaxed in r²SCAN in a cell of 432 sites. That changes its lowest energy by -0.05 eV in r²SCAN, -0.03 eV in PBEsol and -0.04 eV in RPBE, and the segregation energies count from there. Whether the guest would dissolve or precipitate isn't tested.", "known_errors": "In our tests on 6 cases at interfaces, twice the area moved the lowest segregation energy by 0.04 eV on average (8% of the mean size, and at most 0.11 eV), and the change in the work of separation by 0.07 eV on average (8% of the mean size, and at most 0.18 eV). Harder searches on other potentials found a form over 0.05 eV lower, in the bulk or at the interface, in none of 20 random cases, and on the faces in 4 of 20. None of those tests had a compound wire or SiO2. In MoSi2 and WSi2 a defect's energy can converge slowly with the cell's size. So a weak binding's sign may differ at a lower coverage. ", "lab_check": "Too few measurements could be compared to pass or fail our segregation energies at interfaces. Against the only one, a loosely measured enthalpy at Al's interface with Al₂O₃, r²SCAN bound the guest too weakly, by 57% of the measured size.", "clean_interface": {"method": "r²SCAN", "surface_cells_of_wire_and_partner": [4, 9], "angle_between_their_shortest_lattice_vectors_deg": 0.1, "wire_strain_percent": 0, "partner_principal_strains_percent": [0.9, 0.6], "wire_thickness_A": 14.2, "partner_thickness_A": 9.4, "wire_atoms_in_a_full_layer": 12, "wire_atoms_added_at_the_interface": 6, "wires_outer_layers": [{"atoms": 6, "spacing_from_the_partners_first_layer_A": 0.97}, {"atoms": 12, "spacing_from_the_partners_first_layer_A": 3.25}], "pairs_across_the_interface": {"Mo-N": {"shortest_A": 2.11, "within_2.7_A": {"pairs_per_nm2": 8.5, "mean_A": 2.15}}, "Mo-Ti": {"shortest_A": 2.66, "within_3.77_A": {"pairs_per_nm2": 8.5, "mean_A": 2.81}}, "Si-N": {"shortest_A": 1.81, "within_2.18_A": {"pairs_per_nm2": 16.9, "mean_A": 1.86}}, "Si-Ti": {"shortest_A": 2.41, "within_3.25_A": {"pairs_per_nm2": 14.1, "mean_A": 2.8}}}, "work_of_separation_J_m2": 3.15, "parted_face": "The faces keep the interface's own arrangement or number of atoms, so they aren't both perfect.", "work_of_adhesion_against_a_perfect_face_J_m2": 2.27, "work_of_parting_one_layer_within_the_wire_J_m2": 4.23, "found_by": "learned potentials' searches over translations and the number of the wire's formula units, with the lowest forms relaxed in r²SCAN. The orientation and termination were chosen, and the interface was kept sharp."}, "in_the_perfect_crystal": [{"form": "in place of Si", "r²SCAN": {"site_without_the_guest": {"neighbours": "9 Si at a mean 2.88 Å and 5 Mo at a mean 2.60 Å", "Voronoi_volume_A3": 13.4}, "guest_to_neighbours_A": {"Si": [2.38, 2.61, 2.61, 2.61, 2.62], "Mo": [2.51, 2.51, 2.51, 2.51, 2.77]}, "guest_Voronoi_volume_A3": 12.7, "largest_move_of_the_host_A": 0.09, "guest_Bader_charge_e": -0.56}}], "at_the_interface": [{"form": "in place of Si, on the plane", "such_places_per_nm2": 1.41, "r²SCAN": {"site_without_the_guest": {"neighbours": "3 N at a mean 1.91 Å, 1 Ti at a mean 2.41 Å and 1 Mo at a mean 2.42 Å", "Voronoi_volume_A3": 13.2}, "guest_off_that_site_A": 1.02, "guest_to_neighbours_A": {"N": [1.37]}, "guest_Voronoi_volume_A3": 14.1, "largest_move_of_the_host_A": 0.44, "guest_Bader_charge_e": 0.82, "segregation_energy_eV": -0.94}}, {"form": "in place of Si, on the plane", "such_places_per_nm2": 2.82, "r²SCAN": {"site_without_the_guest": {"neighbours": "3 N at a mean 1.85 Å and 2 Mo at a mean 2.73 Å", "Voronoi_volume_A3": 11.9}, "guest_off_that_site_A": 1.27, "guest_to_neighbours_A": {"N": [1.39]}, "guest_Voronoi_volume_A3": 13.9, "largest_move_of_the_host_A": 0.3, "guest_Bader_charge_e": 0.64, "segregation_energy_eV": -0.85}}, {"form": "in place of Si, 0.3 Å from the plane, towards the TiN (the tightest site)", "such_places_per_nm2": 1.41, "r²SCAN": {"site_without_the_guest": {"neighbours": "3 N at a mean 1.83 Å and 1 Mo at a mean 2.43 Å", "Voronoi_volume_A3": 11.6}, "guest_off_that_site_A": 0.47, "guest_to_neighbours_A": {"N": [1.48, 1.52, 1.52]}, "guest_Voronoi_volume_A3": 8.2, "largest_move_of_the_host_A": 0.85, "guest_Bader_charge_e": 2.05, "segregation_energy_eV": -0.71}}, {"form": "off its site, 0.2 Å from the plane, with one Si site left empty 2.9 Å away", "such_places_per_nm2": 1.41, "r²SCAN": {"site_without_the_guest": {"neighbours": "6 Si at a mean 2.76 Å, 4 Mo at a mean 2.58 Å and 3 N at a mean 3.79 Å", "Voronoi_volume_A3": 15.5}, "guest_off_that_site_A": 2.92, "guest_to_neighbours_A": {"N": [1.43]}, "guest_Voronoi_volume_A3": 12.9, "largest_move_of_the_host_A": 0.83, "guest_Bader_charge_e": 0.33, "segregation_energy_eV": -0.66}}, {"form": "in place of Si, 1.3 Å from the plane", "such_places_per_nm2": 1.41, "r²SCAN": {"site_without_the_guest": {"neighbours": "4 Si at a mean 2.72 Å and 6 Mo at a mean 2.65 Å", "Voronoi_volume_A3": 14.9}, "guest_off_that_site_A": 0.8, "guest_to_neighbours_A": {"Si": [2.01], "Mo": [2.24, 2.24, 2.45, 2.45]}, "guest_Voronoi_volume_A3": 14.5, "largest_move_of_the_host_A": 0.32, "guest_Bader_charge_e": -1.0, "segregation_energy_eV": -0.36}}, {"form": "off its site, on the plane, with one Si site (the roomiest) left empty 2.4 Å away", "such_places_per_nm2": 1.41, "r²SCAN": {"site_without_the_guest": {"neighbours": "4 Si at a mean 2.58 Å and 4 Mo at a mean 2.63 Å", "Voronoi_volume_A3": 16.6}, "guest_off_that_site_A": 2.41, "guest_to_neighbours_A": {"N": [1.38]}, "guest_Voronoi_volume_A3": 15.7, "largest_move_of_the_host_A": 1.13, "guest_Bader_charge_e": 0.73, "segregation_energy_eV": -0.3}}], "lowest_form": {"segregation_energy_eV": {"r²SCAN": -0.94, "PBEsol": -0.65, "RPBE": -0.94}, "agreement": "The methods agree on the sign. In r²SCAN, PBEsol and RPBE the interface binds the guest. They span 0.29 eV, or 31% of the largest."}, "cohesion": {"method": "The cell is parted between its two materials by 13 Å of vacuum, with a dipole correction, and relaxed. The change in the work of separation is the guest's energy on the faces less that in its lowest form at the interface (Rice and Wang's measure), so a positive one strengthens it and a negative one embrittles it. This is ideal brittle parting, with no plasticity, and it matters only as far as the guest gathers there. r²SCAN relaxed 5 of the potential's forms on the faces. The two materials stay joined at the cell's second interface.", "lab_check": "This sort missed its lab check, of the sign of a guest's effect on adhesion. With the guest in the lowest form that counted on either face, r²SCAN (in some cases r²SCAN+rVV10) had the right sign in 12 of 13 cases where it lowers a measured adhesion, and in 6 of 11 where it raises one (3 of 11 before we found values on oxides' faces unsound, and stopped counting them). With the guest kept on the wire's face those were 9 of 13 and 9 of 11. Most of the measurements are loose, and a bare face can be far more reactive than a real one.", "doubts": ["Some of these results are doubtful; see the notes after them."], "with_the_guest_on_the_face_of_the_wire": {"form": "1.0 Å beneath the outermost plane of the face of MoSi2, though open to the vacuum, with one Si site left empty 1.6 Å away", "r²SCAN": {"site_without_the_guest": {"neighbours": "3 Si at a mean 2.65 Å and 2 Mo at a mean 2.48 Å"}, "guest_off_that_site_A": 1.61, "guest_to_neighbours_A": {"Si": [2.05, 2.06, 2.09], "Mo": [2.15, 2.48]}, "largest_move_of_the_host_A": 0.12, "guest_Bader_charge_e": -1.52, "change_in_work_function_eV": -0.02, "segregation_energy_eV": -0.95}, "change_in_work_of_separation_eV_per_guest": {"r²SCAN": -0.01, "PBEsol": -0.19, "RPBE": 0.08}}, "with_the_guest_on_the_face_of_the_other_material": {"form": "0.4 Å beyond the outermost plane of the face of TiN, with one Si site left empty on the other face", "r²SCAN": {"site_without_the_guest": {"neighbours": "3 Si at a mean 2.65 Å and 2 Mo at a mean 2.48 Å"}, "guest_to_neighbours_A": {"N": [1.5, 1.5, 1.5]}, "largest_move_of_the_host_A": 0.29, "guest_Bader_charge_e": 2.18, "change_in_work_function_eV": -0.8}}, "notes_on_the_results": {"doubts": ["The host's moves on the faces count from a stored cell, which moves by up to 1.1 Å with no guest.", "In r²SCAN, PBEsol and RPBE, on the faces, the cell without the guest is magnetic, and the guest can change its moments.", "So its faces are metastable, and the value of a guest that disturbs them is unsure by up to about 0.3 eV."]}}, "structure": {"about": "The lowest form at the interface, relaxed in r²SCAN, in Å, from the guest outwards. The interface is normal to z.", "cell": [[9.035, 0.0, 0.0], [4.496, 7.837, 0.0], [1.022, 0.592, 23.645]], "atoms": "B 0.00 0.00 0.00; N 0.49 0.28 1.24; Mo -0.71 -0.41 -2.01; Si 1.47 0.85 -1.91; Ti -1.11 -0.65 2.28; N -0.95 -2.38 1.36; N -2.54 0.36 1.36; Si -0.83 2.14 -1.93; Si 1.45 -1.78 -1.93; Ti 0.52 2.00 2.50; Ti 2.00 -0.55 2.50; N -0.95 3.12 1.20; N 2.23 -2.38 1.20; Si -0.81 -2.93 -1.90; Si -2.94 0.76 -1.90; N 1.87 3.00 1.33; N 3.53 0.13 1.33; Si 0.56 3.81 0.36; Si 3.58 -1.41 0.36; N -0.97 1.16 3.69; N 0.53 -1.42 3.69; Si -3.02 -1.75 -1.98; Ti -2.45 2.01 2.55; Ti 0.52 -3.12 2.55; Si 0.33 0.19 -4.18; Mo 1.39 3.50 -1.95; Mo 3.73 -0.54 -1.95; N 2.04 1.18 3.66; Si 3.62 2.10 -1.82; N -2.46 -1.42 3.73; Ti 3.52 2.04 2.34; Ti -3.93 -0.55 2.53; Ti -2.43 -3.14 2.53; Si -1.92 -1.12 -4.24; Mo 0.33 -2.43 -4.21; Mo -1.95 1.49 -4.21; N -4.12 -2.39 1.23; Ti 0.50 0.29 4.90; Si 0.32 2.80 -4.20; Si 2.59 -1.12 -4.20; Mo 3.51 3.70 0.26; Mo 4.96 1.20 0.26; Mo 2.59 1.50 -4.19; N 0.53 3.78 3.75; N 3.55 -1.43 3.75; Ti -2.43 0.30 4.92; Ti -0.95 -2.26 4.92; Ti -0.98 2.95 4.97; Ti 2.07 -2.32 4.97; Si -4.20 0.18 -4.17; Si -1.93 -3.73 -4.17; Ti 2.02 2.89 4.90; Ti 3.51 0.32 4.90; N 5.24 3.03 1.30; N -0.96 -0.56 6.19; N 3.54 3.77 3.69; N 5.03 1.19 3.69; Mo -4.19 -2.43 -4.22; Si -5.32 -3.08 -2.01; N 0.55 2.04 6.15; N 2.05 -0.54 6.15; Mo -0.81 -0.47 -6.47; Si 1.46 0.85 -6.47; Ti -3.95 -2.29 4.93; Si -0.83 2.13 -6.47; Si 1.44 -1.79 -6.47; Ti -5.48 -3.17 2.68; N -2.48 2.05 6.15; N 0.54 -3.17 6.15; Si 4.82 2.79 -4.16; Mo 5.97 3.45 -1.94; Si -3.07 0.84 -6.46; Si -0.79 -3.08 -6.46; N -3.97 -0.54 6.13; N -2.45 -3.18 6.13; N 3.54 2.05 6.15; Si -3.08 -1.79 -6.47; Mo 1.43 3.44 -6.47; Mo 3.70 -0.47 -6.47; Ti -0.96 1.21 7.46; Ti 0.57 -1.43 7.46; Ti 5.06 2.93 4.91; Si 6.61 3.83 0.37; Si 3.68 2.13 -6.46; Ti 2.05 1.19 7.41; Ti -2.48 -1.44 7.47; Ti 0.51 3.81 7.39; Ti 3.56 -1.46 7.39; N 6.55 3.79 3.75; N 0.63 0.37 8.53; Si -6.48 -3.75 -4.19; Si 0.30 0.18 -8.73; N -2.57 0.38 8.44; N -0.95 -2.42 8.44; N -5.46 -3.17 6.19; Si -5.32 -3.08 -6.46; N -0.95 2.92 8.43; N 2.06 -2.28 8.43; Si -1.93 -1.12 -8.72; Ti 3.54 3.79 7.37; Ti 5.05 1.19 7.37; Mo -1.95 1.48 -8.73; Mo 0.31 -2.43 -8.73; Si 0.32 2.79 -8.75; Si 2.58 -1.11 -8.75; Mo 2.56 1.48 -8.75; N 2.05 2.94 8.58; N 3.57 0.32 8.58; Mo 5.95 3.44 -6.47; N -3.93 -2.28 8.42; Si -4.23 0.18 -8.75; Si -1.95 -3.76 -8.75; Mo -4.21 -2.44 -8.73; N 5.06 2.93 8.53; Si 1.21 0.70 10.25; Si 4.82 2.79 -8.73; Ti 6.56 3.80 7.41; Si -3.03 0.69 10.18; Si -0.91 -2.97 10.18; Mo -0.95 2.14 10.46; Mo 1.38 -1.89 10.46; Si -0.99 -0.57 10.68; Si 1.33 3.35 10.25; Si 3.57 -0.51 10.25; Mo 3.58 2.07 10.06; Mo -0.81 -0.47 -10.96; Mo -3.24 -1.88 10.47; Si 1.46 0.84 -11.06; Si -0.84 2.12 -11.01; Si 1.42 -1.78 -11.01; Si -3.10 0.85 -11.01; Si -0.80 -3.11 -11.01; Si -3.11 -1.80 -10.92; Si -6.49 -3.76 -8.73; Mo 1.42 3.42 -11.03; Mo 3.68 -0.47 -11.03; Si 3.64 2.11 -11.12; Si 5.76 3.34 10.22; Si -5.43 -3.14 10.61; Si -5.32 -3.08 -10.96; Mo 5.92 3.43 -10.96"}, "run_times": ["relaxations with the learned potential PET-MAD, which propose the guest's sites, 3 runs (81 to 141 atoms): 52 to 644 s each on 16 vCPUs (AMD EPYC, Intel Xeon).", "r²SCAN relaxation, 15 runs (81 to 141 atoms): 67 to 1,028 s each on 8 vCPUs (AMD EPYC, Intel Xeon).", "r²SCAN single point, with a search for lower electronic states, in the DFT code, 4 runs (81 atoms): 231 to 540 s each on 8 vCPUs (AMD EPYC, Intel Xeon).", "PBEsol stresses of the perfect crystal, for its lattice, in the DFT code (3 atoms): 20 s on 16 vCPUs (AMD EPYC).", "PBEsol single point, with a search for lower electronic states, in the DFT code, 4 runs (81 atoms): 78 to 196 s each on 8 vCPUs (AMD EPYC).", "RPBE stresses of the perfect crystal, for its lattice, in the DFT code (3 atoms): 19 s on 16 vCPUs (AMD EPYC).", "RPBE single point, with a search for lower electronic states, in the DFT code, 4 runs (81 atoms): 85 to 504 s each on 8 vCPUs (AMD EPYC, Intel Xeon).", "r²SCAN single point, with a search for lower electronic states, in the DFT code, 7 runs (141 atoms): 417 to 1,895 s each on 16 vCPUs (AMD EPYC, AMD EPYC 9755, Intel Xeon).", "PBEsol single point, with a search for lower electronic states, in the DFT code (141 atoms): 387 s on 16 vCPUs (Intel Xeon).", "PBEsol single point, with a search for lower electronic states, in the DFT code, 2 runs (141 atoms): 29 to 33 s each on one H200.", "RPBE single point, with a search for lower electronic states, in the DFT code (141 atoms): 318 s on 16 vCPUs (AMD EPYC).", "RPBE single point, with a search for lower electronic states, in the DFT code, 2 runs (141 atoms): 32 to 33 s each on one H200.", "r²SCAN relaxation (141 atoms): 34 s on one H200.", "r²SCAN relaxation, 4 runs (141 atoms): 596 to 2,534 s each on 16 vCPUs (AMD EPYC, Intel Xeon).", "r²SCAN relaxation, 4 runs (141 to 432 atoms): 19 to 40 s each on one H100.", "r²SCAN single point, with a search for lower electronic states, in the DFT code (141 atoms): 35 s on one H200.", "r²SCAN single point, with a search for lower electronic states, in the DFT code, 4 runs (141 to 432 atoms): 44 to 84 s each on one H100.", "PBEsol single point, with a search for lower electronic states, in the DFT code, 4 runs (141 to 432 atoms): 21 to 35 s each on one H100.", "RPBE single point, with a search for lower electronic states, in the DFT code, 4 runs (141 to 432 atoms): 19 to 60 s each on one H100.", "rev-vdW-DF2 stresses of the perfect crystal, for its lattice, in the DFT code (3 atoms): 36 s on 16 vCPUs (Intel Xeon).", "rev-vdW-DF2 single point, with a search for lower electronic states, in the DFT code, 2 runs (81 atoms): 101 to 112 s each on 8 vCPUs (AMD EPYC).", "rev-vdW-DF2 single point, with a search for lower electronic states, in the DFT code, 2 runs (432 atoms): 21 to 34 s each on one H100."]}